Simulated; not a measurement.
{"formula": "Na4CdZnSi4O12", "space_group": "C2", "property": "electric field gradients and quadrupole couplings", "method": {"name": "r²SCAN", "program": "dft", "known_error": "In our tests on 74 crystals, 83 quadrupole couplings of various elements lay typically 10% from the measured ones, and within 25% four times in five, though small ones can be far off."}, "notes": ["The gradients are for atoms at rest. Vzz is the tensor's principal value of largest size. A coupling is the size of eQVzz/h, for the isotope's tabulated quadrupole moment Q (Stone, IAEA, INDC(NDS)-0833, 2021). A site's number counts its element's sites in the structure's order.", "The remaining notes are on the crystal's structure and ground state.", "The gap in r²SCAN is typically 20 to 30% too narrow, by our tests."], "caution": "Some of these results are doubtful; see the notes after them.", "structure": {"cell": {"a": 7.101, "b": 7.519, "c": 11.408, "beta": 107.4}, "sites": [["Na", "4c", 0.1496, 0, 0.3537], ["Na", "4c", 0.1865, 0.7342, 0.8355], ["Cd", "2a", 0, 0.9658, 0], ["Zn", "2b", 0, 0.7149, 0.5], ["Si", "4c", 0.1296, 0.4409, 0.3346], ["Si", "4c", 0.2072, 0.2, 0.8268], ["O", "4c", 0.0199, 0.2721, 0.2457], ["O", "4c", 0.0308, 0.5837, 0.6522], ["O", "4c", 0.1287, 0.8447, 0.1781], ["O", "4c", 0.2254, 0.0224, 0.7435], ["O", "4c", 0.2184, 0.144, 0.964], ["O", "4c", 0.2342, 0.8622, 0.538]], "relaxed_in": "r²SCAN", "starting_structure": "a calculated one from the Materials Project"}, "values": {"sites": {"Na1": {"Vzz_1e21_V_per_m2": -1.23, "asymmetry": 0.4, "Vzz_axis": "at 15° to its shortest bond (to O)", "isotope": "23Na", "quadrupole_coupling_size_MHz": 3.09, "highest_NQR_line_MHz": 1.58}, "Na2": {"Vzz_1e21_V_per_m2": -1.13, "asymmetry": 0.76, "Vzz_axis": "at 15° to its shortest bond (to O)", "isotope": "23Na", "quadrupole_coupling_size_MHz": 2.84, "highest_NQR_line_MHz": 1.55}, "Cd": {"Vzz_1e21_V_per_m2": -5.63, "asymmetry": 0.28}, "Zn": {"Vzz_1e21_V_per_m2": -1.92, "asymmetry": 0.39, "isotope": "67Zn", "quadrupole_coupling_size_MHz": 5.66, "highest_NQR_line_MHz": 1.65}, "Si1": {"Vzz_1e21_V_per_m2": -3.42, "asymmetry": 0.71}, "Si2": {"Vzz_1e21_V_per_m2": -3.36, "asymmetry": 0.78}, "O1": {"Vzz_1e21_V_per_m2": 8.21, "asymmetry": 0.41, "isotope": "17O", "quadrupole_coupling_size_MHz": 5.08, "highest_NQR_line_MHz": 1.48}, "O2": {"Vzz_1e21_V_per_m2": 5.64, "asymmetry": 0.65, "isotope": "17O", "quadrupole_coupling_size_MHz": 3.49, "highest_NQR_line_MHz": 0.979}, "O3": {"Vzz_1e21_V_per_m2": 4.88, "asymmetry": 0.78, "isotope": "17O", "quadrupole_coupling_size_MHz": 3.02, "highest_NQR_line_MHz": 0.829}, "O4": {"Vzz_1e21_V_per_m2": 8.34, "asymmetry": 0.34, "isotope": "17O", "quadrupole_coupling_size_MHz": 5.16, "highest_NQR_line_MHz": 1.51}, "O5": {"Vzz_1e21_V_per_m2": 5.08, "asymmetry": 0.91, "isotope": "17O", "quadrupole_coupling_size_MHz": 3.14, "highest_NQR_line_MHz": 0.843}, "O6": {"Vzz_1e21_V_per_m2": 6.15, "asymmetry": 0.31, "isotope": "17O", "quadrupole_coupling_size_MHz": 3.81, "highest_NQR_line_MHz": 1.12}}}, "ground_state": {"method": "r²SCAN", "program": "dft", "energy_above_hull_meV_per_atom": 15, "magnetic_order": "none"}, "notes_on_the_results": {"notes": ["Where the asymmetry is near 1, Vzz's sign and axis say little."]}, "run_times": {"this_property": ["r²SCAN single point with electric field gradients (22 atoms, 147 k-points): 15 s on 16 vCPUs (Intel Xeon)."]}}